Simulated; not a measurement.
{"formula": "Ag5AsSe4Cl2", "space_group": "Amm2", "property": "spin–orbit splittings at the band edges", "method": {"name": "r²SCAN with spin–orbit coupling", "program": "dft", "known_error": "In our tests on 11 semiconductors with no atom heavier than tellurium, r²SCAN's split-off energies were typically 5% under the measured ones (in Carrier and Wei, arXiv:cond-mat/0403409), while its gaps are usually too narrow, and its spin splittings have had only one test against measurement (Sakano et al., arXiv:1205.3005)."}, "notes": ["The bands, and so the gap, were made self-consistent with spin–orbit coupling, with no atom moved.", "Coordinates of k are in the reciprocal axes of the conventional cell.", "The remaining notes are on the crystal's structure and ground state.", "r²SCAN+rVV10 puts Cu's and Ag's filled d levels too high, so such a compound's gap is typically 0.6 to 1.1 eV too narrow, and can close."], "caution": "Some of these results are doubtful; see the notes after them.", "values": {"r²SCAN_gap_without_the_coupling_eV": 0.81, "r²SCAN_gap_with_the_coupling_eV": 0.8, "valence_top_at": "near k = (0.5, 1, 0.33)", "conduction_bottom_at": "Γ", "valence_spin_splitting_meV": 0, "conduction_spin_splitting_meV": 0, "conduction_spin_splitting_coefficient_α_eV_Å": 0.25}, "structure": {"cell": {"a": 7.764, "b": 11.82, "c": 6.137}, "sites": [["Ag", "2a", 0, 0, 0], ["Ag", "8f", 0.2657, 0.2031, 0.5324], ["As", "2b", 0.5, 0, 0.9253], ["Se", "4c", 0.2487, 0, 0.7127], ["Se", "4e", 0.5, 0.1567, 0.1656], ["Cl", "4d", 0, 0.171, 0.2712]], "relaxed_in": "r²SCAN+rVV10", "starting_structure": "a calculated one, made by putting other elements into a structure from the Materials Project or the Crystallography Open Database and relaxing it with the learned potential PET-OMat"}, "ground_state": {"method": "r²SCAN+rVV10", "program": "dft", "energy_above_hull_meV_per_atom": 11, "magnetic_order": "none"}, "notes_on_the_results": {"notes": ["r²SCAN's gap with the coupling, 0.80 eV, is well under HSE06's with spin–orbit coupling, 1.41, which can make the spin splittings many times too large.", "Without the coupling, neither edge is a threefold level that lies clear of the other bands, so no split-off energy is given.", "Spins at the valence edge: the band's two branches lie within 1 meV of each other. The edge is a valley away from the k-points at which time reversal makes them meet, so it has no linear coefficient.", "Spins at the conduction edge: the band's two branches lie within 1 meV of each other. Near Γ they part by 2αk, with a linear coefficient α of 0.25 eV Å along [0 1 0] and next to nothing across it. The spins keep mostly to one axis, along [1 0 0]. Their component along it makes up 100% of their squared length, with each direction of k weighted by its splitting squared. Rashba's pattern makes up 50% of the spins' squared length, with the same weights."]}, "run_times": {"this_property": ["r²SCAN single point, 2 runs (12 atoms): 7 s (45 k-points) and 16 s (144 k-points) on 4 vCPUs (AMD EPYC).", "r²SCAN single point with band energies (12 atoms, 90 k-points, bands at 107 k-points): 23 s on 16 vCPUs (Intel Xeon).", "r²SCAN single point with band energies, 2 runs (12 atoms, 90 k-points): 16 s (bands at 14 k-points) and 16 s (bands at 15 k-points) on 4 vCPUs (AMD EPYC).", "r²SCAN+SOC single point with band energies (12 atoms, 72 k-points, with a search for the band edges over many further k-points): 40 s on 16 vCPUs (AMD EPYC).", "Together these used 20 vCPU-minutes."]}}